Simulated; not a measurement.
{"formula": "LaCuAl", "space_group": "Pnma", "property": "optical response and colour of a metal", "method": {"name": "r²SCAN", "program": "dft", "known_error": "In our tests on 21 metals, its reflectance near 633 nm missed the measured one by 4 percentage points in the median, but by 19 to 28 in copper, TiN and AuAl₂, and in an earlier test by 38 in VN."}, "notes": ["The spectrum is that of independent particles, without local fields or spin–orbit coupling. The free electrons' damping isn't calculated, but taken as 0.1 eV. The transitions between bands are smeared by 0.1 eV, and their lifetimes, which would smooth peaks and dips, are left out.", "A reflectance is a flat surface's at normal incidence, and the colour is that of its mirror reflection in daylight. They and ε are means over polarisations. The film is free-standing and has that mean ε, and the sunlight is AM1.5G. The sphere is far smaller than the wavelength, and a value for a range is a mean over photon energy.", "r²SCAN puts the filled d bands of Cu too high, so any transitions from them begin too low, in a true metal by some tenths of an eV. r²SCAN misplaces the f levels of La, so the transitions from or to them are unreliable.", "The lowest plasmon is taken as the first energy at which ε₁ rises through zero with an ε₂ under 2, or under 5 if that zero is sharp. The strongest peak of energy loss can lie far higher. Over 8 eV ε₁ often grazes zero, so the plasmon can be many eV wide, and another zero could have counted. Its energy hasn't been tested against measurement."], "values": {"unscreened_plasma_energy_of_free_electrons_eV": 3.49, "least_unscreened_plasma_energy_over_polarisations_eV": 2.62, "polarisation_of_plasmon_and_onset": "along a", "lowest_plasmon_eV": 12.95, "interband_onset_eV": null, "reflectance_percent": {"450 nm": 62, "550 nm": 59, "633 nm": 57, "650 nm": 57}, "permittivity_at_633_nm": {"ε1": 0.45, "ε2": 23}, "interband_ε2": {"0.5 eV": 70, "0.75 eV": 40, "1 eV": 30, "1.25 eV": 26, "1.5 eV": 25, "2 eV": 23, "3 eV": 11, "5 eV": 7.2}, "colour_CIELAB": {"L*": 81, "a*": -1, "b*": -2, "C*": 3}, "sunlight_absorbed_by_an_opaque_piece_percent": 40, "daylight_through_a_10_nm_film_percent": 18, "width_of_hyperbolic_range_eV": 0.0, "absorption_of_a_small_sphere_in_water_um2_per_um3": {"400 to 700 nm": 15, "700 to 1350 nm": 4.9}, "mean_interband_ε2_from_800_to_2500_nm": 35}, "structure": {"cell": {"a": 7.809, "b": 4.684, "c": 6.882}, "sites": [["La", "4c", 0.0293, 0.25, 0.172], ["Cu", "4c", 0.3401, 0.25, 0.9153], ["Al", "4c", 0.1729, 0.25, 0.604]], "relaxed_in": "r²SCAN", "starting_structure": "a calculated one from the Alexandria database"}, "ground_state": {"method": "r²SCAN", "program": "dft", "energy_above_hull_meV_per_atom": 1, "magnetic_order": "none"}, "notes_on_the_results": {"notes": ["The free electrons' plasma energy is 3.49 eV (4.2 along a, 3.5 along b and 2.6 along c). The plasmon is given for light polarised along a, where the crystal conducts best. That polarisation's ε₁ first rises through zero at 5.06 eV, but with an ε₂ of 5.2 that is too damped to count as a plasmon. The lowest zero that is sharp, or has little loss, is the plasmon at 12.95 eV.", "For light polarised along a, the ε₂ of the transitions between bands is already over 1 at 0.3 eV, the lowest energy that is looked at, so no onset is given. A clear window, in which it stays under 1 just above the plasmon, is looked for only where the plasmon lies under 5 eV.", "At 633 nm, by axis, ε is −5.2 + 19i along a, 5.4 + 24i along b and 1.1 + 27i along c. Depending on the polarisation, it reflects 59% along a, 54% along b and 58% along c, a contrast of 5 points.", "The absorption of a small sphere of it in water has no strong, clear peak between 0.5 and 5 eV, but rises to 69 μm² per μm³ by 5 eV. The sphere's plasmon needs ε₁ near −3.5 and a small ε₂.", "From 0.87 eV to 2.32 eV, ε₁ is negative for one polarisation and positive for another, and that is the widest of several such stretches. But to count as hyperbolic it has to be larger in size than ε₂ in both, and no such range is 0.05 eV wide. Within that stretch it comes nearest at 1.13 eV, where ε is −8.2 + 29i along a, 6.5 + 23i along b and 0.66 + 31i along c."]}, "run_times": {"this_property": ["r²SCAN single point with independent-particle optics (12 atoms, 240 k-points, 120-point k-mesh for the optics, 188 bands, k·p interpolation between the k-points): 80 s on 4 vCPUs (AMD EPYC)."]}}